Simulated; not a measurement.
{"formula": "In2SiSeS2", "space_group": "P-1", "property": "electronic permittivity and Born charges", "method": {"name": "HSE06 perturbation theory, with the ions held, on the structure from r²SCAN+rVV10", "program": "dft", "known_error": "In our tests of HSE06 on 19 crystals without moments, the electronic permittivity was typically 2% from the measured one, and at worst 35% too low."}, "notes": ["The indices and the reflectance, at normal incidence, hold well below the gap and above the vibrations, and the polarisability is by Clausius and Mossotti's relation. A single permittivity is a mean over directions, and the single index and the reflectance follow from the mean electronic permittivity. The principal indices are listed lowest first, and the birefringence is their spread.", "Tensors have x along a and y in the plane of a and b, and a Born tensor is that of the atom at its site's listed position, with a row for each direction of the field. An element's sites are numbered in the structure's order.", "The structure's stability wasn't tested in HSE06.", "The remaining notes are on the crystal's structure and ground state.", "The gap in r²SCAN+rVV10 is typically 20 to 30% too narrow, by our tests."], "caution": "Some of these results are doubtful; see the notes after them.", "structure": {"cell": {"a": 6.385, "b": 6.67, "c": 8.23, "alpha": 113.75, "beta": 93.2, "gamma": 102.16}, "sites": [["In", "2i", 0.0146, 0.3762, 0.1477], ["In", "2i", 0.2778, 0.2454, 0.6003], ["Si", "2i", 0.4501, 0.0745, 0.1806], ["Se", "2i", 0.3097, 0.7523, 0.566], ["S", "2i", 0.1277, 0.0224, 0.2253], ["S", "2i", 0.5015, 0.7538, 0.995]], "relaxed_in": "r²SCAN+rVV10", "starting_structure": "a calculated one from the Open Quantum Materials Database"}, "values": {"electronic_permittivity": 8.3, "refractive_index": 2.88, "principal_refractive_indices": [2.685, 2.885, 3.059], "birefringence": 0.374, "reflectance_below_the_gap": 0.235, "electronic_polarisability_Å3_per_formula_unit": 26.2, "electronic_permittivity_tensor": [[7.79, -0.56, -0.75], [-0.56, 8.27, 0.13], [-0.75, 0.13, 8.82]], "born_charges_e": [{"site": "In1", "mean": 2.34, "tensor": [[2.19, -0.63, -0.04], [-0.4, 2.5, 0.26], [0.06, 0.26, 2.31]]}, {"site": "In2", "mean": 2.25, "tensor": [[1.81, -0.07, -0.42], [-0.09, 2.41, -0.07], [-0.47, -0.26, 2.52]]}, {"site": "Si", "mean": 2.4, "tensor": [[2.69, 0.51, -0.26], [0.02, 1.17, -0.03], [-0.2, 0.06, 3.34]]}, {"site": "Se", "mean": -2.53, "tensor": [[-2.48, -0.06, 0.28], [0.06, -2.64, 0.2], [0.19, 0.2, -2.48]]}, {"site": "S1", "mean": -2.65, "tensor": [[-2.6, 0.32, -0.06], [0.37, -2.1, -0.36], [-0.11, -0.21, -3.26]]}, {"site": "S2", "mean": -1.8, "tensor": [[-1.61, -0.05, 0.5], [0.03, -1.34, 0], [0.52, -0.07, -2.44]]}]}, "ground_state": {"method": "r²SCAN+rVV10", "program": "dft", "energy_above_hull_meV_per_atom": 107, "magnetic_order": "none"}, "notes_on_the_results": {"notes": ["Those differ slightly, which adds to the error of any difference between the runs, and can by itself fail a check.", "The field's first k-mesh was too coarse, so HSE06's response is from a finer one.", "Light that passes straight through the layers has indices of 2.749 and 2.962, which differ by 0.214.", "Where the gap without exact exchange is narrow or closed, as it is here, HSE06's electronic permittivity can be far off."]}, "run_times": {"this_property": ["HSE06 single point (12 atoms, 18 k-points): 31 s on 16 vCPUs (Intel Xeon).", "HSE06 DFPT permittivity and Born charges with their ground state (12 atoms, 18 k-points): 8.3 min on 16 vCPUs (AMD EPYC).", "r²SCAN DFPT permittivity and Born charges with their ground state (12 atoms, 18 k-points): 63 s on 16 vCPUs (Intel Xeon).", "r²SCAN DFPT permittivity and Born charges with their ground state (12 atoms, 48 k-points, 180-point k-mesh for the density and further k-points of its own for the field's response): 3.1 min on 16 vCPUs (Intel Xeon).", "HSE06 DFPT permittivity and Born charges with their ground state (12 atoms, 60 k-points, further k-points of its own for the field's response): 4.0 min on 32 vCPUs (Intel Xeon).", "Together these used 5.6 vCPU-hours."]}}